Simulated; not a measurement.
{"material": "amorphous SiO₂/largely crystalline HfO₂ with an oxide layer of 75% Zr and 25% P", "family": "dipole layers between amorphous silica and largely crystalline hafnia", "design": {"dopant": "P", "codopant": "Zr", "share": 75}, "added_cations_1e14_per_cm2": {"P": 1.81, "Zr": 5.44}, "method": "Learned potentials made this structure. NEP89 quenched the two films, and PET-MAD relaxed them, and then, with every mass set to 25 u, melted the middle of the stack at 5000 K, held it at 3200 K for 4.5 ps, cooled it to 1400 K in 9 ps and then to 100 K, and relaxed it. r²SCAN at 500 eV (PAW, Γ point, dipole correction) then relaxed it for up to 12 steps, towards 0.12 eV/Å. Atoms tagged 0 stayed where the potentials put them, and those tagged 2 moved as one body. The undoped stacks' and crystalline oxides' values were calculated beforehand in the DFT code, with the same PAW files. A threshold shift is the vacuum step of a blank, which is the same stack with a layer of HfO₂, less this stack's. In trials with P alone, no chain of bonds joined the silica to the hafnia in 3 of 16 cells. The shift of such a cell is that of two separate faces with the oxide between them, and not of a bonded gate stack.", "check_against_measurements": "This method missed its check: for six elements, differences between mean shifts were 0.32 V off, where 0.25 was allowed and predicting no change gives 0.44. That supports a large change's direction, and not its size. The other quantities are unchecked. No measured shift was compared for P. No measured shift was compared for Zr.", "limits": "There is no silicon channel, gate metal or fixed charge, and the layer was put at the interface by hand. The potentials have no explicit long-range electrostatics. PET-MAD's energies favour large dipoles more than r²SCAN's do, so it probably exaggerates differences between layers. The slab's free faces can set its gap. The melt's height is fixed by an assumed volume for each oxide, which the added thickness mostly repeats.", "note": "This is one small glass. Its step scatters from glass to glass by 0.6 to 1.2 V, depending on the layer, so only the mean of many is a prediction. A state's shares are as the DFT code divides it among the atoms, and another division would give other shares.", "zero_of_the_shifts": "The blank only adds HfO₂ to HfO₂, which should shift nothing, yet its vacuum step lies 0.26 ± 0.05 V from that of the stack with no layer, for an unknown cause. So the zero of these shifts is unsure by about that much, and those from the blank were mostly more negative than the measured ones. This layer's mean shift is negative from the blank and positive from the stack with no layer, so the calculation doesn't show which way it moves a threshold.", "threshold_shift_of_all_cells_V": {"mean": -0.114, "standard_error": 0.075, "cells": 125, "mean_from_the_stack_with_no_layer": 0.138}, "r2SCAN": {"vacuum_step_hafnia_less_silica_eV": -1.97, "slab_gap_eV": 3.002, "highest_filled_state_shares": {"Si": 0.04, "O": 0.95, "Hf": 0.0, "Zr": 0.0, "P": 0.0}, "lowest_empty_state_shares": {"Si": 0.0, "O": 0.53, "Hf": 0.44, "Zr": 0.03, "P": 0.0}, "threshold_shift_V": 0.81, "largest_force_left_eV_per_angstrom": 0.117, "dopants": {"P": {"effective_coordination_number": 3.95, "oxygen_bond_angstrom": 1.539, "share_of_its_oxygens_on_Si": 0.25, "share_of_its_oxygens_on_Hf": 0.62}, "Zr": {"effective_coordination_number": 4.9, "oxygen_bond_angstrom": 2.043, "share_of_its_oxygens_on_Si": 0.41, "share_of_its_oxygens_on_Hf": 0.59}}, "Si_O_Si_bridges": 41, "oxygens_on_one_Si": 15, "O_O_bonds": 0}, "structure_from_the_learned_potentials": {"cell_angstrom": [10.5, 10.5, 30.0], "elements": "Si Si O O Si O Si O Si Si O O O O O O Si O O Si O O Si O O O O O Si O O O O Si O O Si Si O O Si O Si Si O O Si Si O O O O O O Si O O O O O O O Si O O Si O Si Si O O Si O O O O O O Hf O Hf O O O Hf O O O O O O O Hf O O Hf O O O Hf O Hf Hf Hf Hf O Hf O Hf Hf O Hf O O O O O Hf O O Hf Hf O O Hf Hf O O O O O O O O O Hf Hf O O O Hf O Hf Hf O Zr O O O O O P O Zr O O O O O O Zr Zr P O Zr O Zr O O", "tags": "0101000011100001110111100100111111100110000111000101011000111001111011102221111221112111112212221111212212212112212121122121211112111222112111121111111111111111111111111", "positions_angstrom": [[4.026, 0.804, 6.257], [8.685, 2.904, 11.765], [7.85, 9.579, 5.411], [7.535, 6.865, 10.168], [6.425, 9.243, 6.168], [7.815, 1.216, 8.624], [9.622, 6.257, 6.086], [5.628, 2.714, 8.904], [4.502, 7.825, 10.888], [2.753, 2.505, 10.604], [1.338, 5.314, 12.198], [0.784, 2.546, 5.566], [5.471, 4.987, 5.617], [0.204, 5.222, 5.386], [9.85, 6.064, 7.705], [5.105, 7.534, 9.397], [6.917, 2.106, 9.666], [5.478, 7.297, 12.043], [6.724, 6.075, 7.678], [6.309, 6.448, 9.205], [10.156, 4.297, 9.671], [3.634, 3.827, 10.358], [0.118, 5.18, 10.999], [9.876, 7.841, 5.739], [8.093, 5.905, 5.576], [3.268, 2.9, 14.013], [2.8, 4.302, 5.505], [1.184, 4.244, 7.578], [8.053, 6.486, 11.662], [6.593, 0.998, 10.837], [1.144, 6.07, 9.811], [2.177, 2.104, 9.158], [9.151, 1.35, 11.451], [4.724, 4.028, 9.191], [5.696, 5.108, 9.841], [3.598, 0.368, 7.79], [8.024, 10.09, 8.534], [2.507, 6.419, 12.525], [7.246, 5.324, 12.424], [4.524, 2.376, 6.101], [1.084, 0.961, 5.869], [5.212, 10.276, 5.784], [9.383, 9.387, 5.98], [7.974, 0.251, 11.248], [9.902, 3.917, 12.093], [3.651, 1.293, 11.178], [1.238, 4.073, 5.967], [2.177, 0.593, 8.579], [4.113, 4.438, 7.758], [7.749, 2.727, 13.121], [6.049, 7.687, 5.77], [3.044, 7.18, 11.217], [2.629, 0.649, 5.388], [8.291, 9.65, 10.088], [7.6, 3.455, 14.544], [6.734, 9.429, 7.771], [9.28, 9.691, 7.586], [1.032, 0.646, 7.457], [7.748, 3.26, 10.462], [1.614, 2.717, 11.681], [2.23, 10.032, 12.625], [10.432, 10.447, 5.287], [4.257, 4.004, 6.2], [8.99, 6.788, 16.831], [9.627, 6.375, 11.474], [3.021, 10.3, 11.233], [2.067, 10.12, 9.878], [0.467, 5.274, 8.598], [3.893, 1.646, 14.757], [7.972, 7.649, 12.871], [1.887, 7.4, 13.649], [6.55, 6.152, 6.084], [5.534, 9.81, 23.901], [8.0, 8.391, 22.558], [2.984, 9.934, 24.014], [3.94, 6.999, 19.942], [5.685, 4.92, 18.33], [0.248, 1.178, 21.941], [1.486, 9.195, 14.245], [0.007, 9.962, 24.057], [9.836, 1.387, 23.704], [1.572, 2.993, 20.289], [0.307, 8.236, 22.067], [7.875, 8.26, 18.787], [9.603, 4.725, 23.571], [3.589, 8.828, 18.346], [5.247, 9.728, 16.527], [9.17, 5.434, 19.163], [3.456, 4.054, 16.846], [0.254, 4.731, 21.909], [3.096, 6.592, 23.942], [8.024, 4.539, 22.387], [4.8, 5.225, 20.089], [0.6, 3.05, 23.85], [8.469, 6.417, 24.032], [6.756, 9.996, 22.331], [8.901, 4.39, 14.809], [6.176, 4.272, 14.876], [4.379, 3.303, 20.201], [4.296, 7.746, 16.479], [5.564, 1.335, 22.095], [8.467, 1.868, 18.001], [4.239, 8.274, 23.452], [1.929, 3.046, 22.325], [9.302, 8.96, 17.558], [2.752, 8.301, 22.038], [1.64, 9.997, 22.408], [0.528, 8.335, 18.312], [4.291, 1.087, 23.705], [0.689, 1.241, 19.679], [1.387, 6.351, 20.258], [9.661, 8.066, 23.609], [0.409, 6.477, 23.913], [5.464, 8.323, 21.775], [2.829, 4.839, 22.097], [7.781, 4.358, 17.211], [5.817, 1.778, 24.713], [5.686, 8.321, 19.623], [0.106, 9.861, 15.87], [8.686, 2.997, 24.413], [6.965, 6.366, 22.514], [0.29, 4.607, 19.831], [8.075, 0.907, 22.983], [4.618, 1.84, 16.299], [4.358, 4.974, 23.606], [9.644, 4.867, 16.552], [3.642, 5.473, 13.189], [7.993, 0.143, 16.97], [5.759, 7.367, 17.83], [3.515, 3.051, 23.775], [3.967, 0.722, 19.037], [6.393, 10.184, 20.282], [5.365, 7.083, 15.014], [5.588, 6.803, 23.888], [2.769, 1.183, 22.183], [1.722, 6.501, 22.343], [5.742, 3.553, 16.859], [1.601, 9.975, 20.329], [6.047, 4.33, 24.392], [5.482, 4.99, 21.968], [2.042, 8.147, 19.509], [6.489, 2.253, 18.408], [7.52, 6.219, 18.306], [6.876, 2.844, 23.473], [2.538, 0.833, 15.318], [5.315, 1.602, 19.976], [9.858, 2.707, 16.83], [7.844, 9.103, 14.888], [0.364, 2.095, 14.268], [5.08, 0.776, 14.107], [1.646, 1.137, 17.838], [2.245, 4.959, 16.737], [9.647, 2.699, 19.508], [5.561, 5.912, 13.46], [9.676, 0.286, 18.689], [7.28, 2.253, 15.688], [4.333, 9.405, 11.032], [2.731, 6.407, 16.832], [7.755, 10.077, 12.719], [9.983, 9.048, 13.456], [1.415, 3.508, 13.43], [6.559, 0.188, 15.44], [8.486, 8.934, 13.507], [1.119, 4.763, 17.851], [0.559, 1.271, 16.026], [2.818, 8.963, 15.802], [3.406, 0.121, 17.22], [1.302, 4.7, 15.503], [6.613, 6.496, 20.279]]}, "structure_after_r2SCAN": {"cell_angstrom": [10.5, 10.5, 30.0], "elements": "Si Si O O Si O Si O Si Si O O O O O O Si O O Si O O Si O O O O O Si O O O O Si O O Si Si O O Si O Si Si O O Si Si O O O O O O Si O O O O O O O Si O O Si O Si Si O O Si O O O O O O Hf O Hf O O O Hf O O O O O O O Hf O O Hf O O O Hf O Hf Hf Hf Hf O Hf O Hf Hf O Hf O O O O O Hf O O Hf Hf O O Hf Hf O O O O O O O O O Hf Hf O O O Hf O Hf Hf O Zr O O O O O P O Zr O O O O O O Zr Zr P O Zr O Zr O O", "tags": "0101000011100001110111100100111111100110000111000101011000111001111011102221111221112111112212221111212212212112212121122121211112111222112111121111111111111111111111111", "positions_angstrom": [[4.026, 0.804, 6.257], [8.735, 2.933, 11.69], [7.85, 9.579, 5.411], [7.447, 6.976, 10.136], [6.425, 9.243, 6.168], [7.815, 1.216, 8.624], [9.622, 6.257, 6.086], [5.628, 2.714, 8.904], [4.458, 7.849, 10.859], [2.762, 2.545, 10.575], [1.207, 5.489, 12.254], [0.784, 2.546, 5.566], [5.471, 4.987, 5.617], [0.204, 5.222, 5.386], [9.85, 6.064, 7.705], [5.014, 7.521, 9.362], [6.919, 2.106, 9.662], [5.366, 7.229, 12.03], [6.724, 6.075, 7.678], [6.259, 6.478, 9.174], [10.124, 4.316, 9.647], [3.664, 3.847, 10.336], [0.073, 5.204, 10.984], [9.876, 7.841, 5.739], [8.093, 5.905, 5.576], [3.522, 2.956, 13.97], [2.8, 4.302, 5.505], [1.184, 4.244, 7.578], [8.012, 6.541, 11.589], [6.642, 1.017, 10.876], [1.166, 6.039, 9.819], [2.16, 2.105, 9.159], [9.228, 1.387, 11.377], [4.75, 4.04, 9.174], [5.711, 5.122, 9.835], [3.598, 0.368, 7.79], [8.024, 10.09, 8.534], [2.459, 6.506, 12.487], [7.234, 5.363, 12.366], [4.524, 2.376, 6.101], [1.084, 0.961, 5.869], [5.212, 10.276, 5.784], [9.383, 9.387, 5.98], [8.044, 0.286, 11.249], [9.887, 3.982, 12.046], [3.638, 1.33, 11.177], [1.238, 4.073, 5.967], [2.177, 0.593, 8.579], [4.113, 4.438, 7.758], [7.811, 2.714, 13.054], [6.049, 7.687, 5.77], [2.965, 7.282, 11.184], [2.629, 0.649, 5.388], [8.302, 9.663, 10.1], [7.684, 3.448, 14.467], [6.734, 9.429, 7.771], [9.28, 9.691, 7.586], [1.032, 0.646, 7.457], [7.75, 3.274, 10.427], [1.665, 2.894, 11.66], [2.266, 10.056, 12.6], [10.432, 10.447, 5.287], [4.257, 4.004, 6.2], [9.095, 6.803, 16.737], [9.571, 6.428, 11.358], [3.051, 10.323, 11.209], [2.093, 10.115, 9.874], [0.467, 5.274, 8.598], [4.058, 1.639, 14.661], [7.934, 7.736, 12.758], [2.055, 7.457, 13.72], [6.55, 6.152, 6.084], [5.602, 9.784, 23.775], [8.067, 8.365, 22.433], [3.052, 9.908, 23.889], [3.986, 6.948, 19.834], [5.773, 4.937, 18.212], [0.313, 1.154, 21.814], [1.576, 9.255, 14.246], [0.075, 9.936, 23.932], [9.903, 1.361, 23.579], [1.639, 2.962, 20.177], [0.364, 8.202, 21.946], [7.982, 8.266, 18.67], [9.67, 4.699, 23.446], [3.782, 8.859, 18.327], [5.316, 9.682, 16.289], [9.222, 5.43, 19.1], [3.524, 4.076, 16.78], [0.328, 4.708, 21.798], [3.163, 6.566, 23.816], [8.091, 4.513, 22.262], [4.877, 5.209, 19.967], [0.667, 3.024, 23.725], [8.536, 6.391, 23.906], [6.823, 9.97, 22.206], [8.956, 4.423, 14.708], [6.242, 4.228, 14.794], [4.458, 3.288, 20.091], [4.375, 7.746, 16.399], [5.631, 1.309, 21.97], [8.554, 1.877, 17.852], [4.306, 8.248, 23.327], [1.996, 3.02, 22.2], [9.355, 8.959, 17.402], [2.819, 8.275, 21.913], [1.708, 9.971, 22.282], [0.625, 8.368, 18.121], [4.358, 1.061, 23.58], [0.779, 1.208, 19.538], [1.428, 6.344, 20.133], [9.728, 8.04, 23.484], [0.476, 6.451, 23.788], [5.517, 8.312, 21.655], [2.897, 4.813, 21.972], [7.879, 4.376, 17.108], [5.884, 1.752, 24.587], [5.697, 8.329, 19.5], [0.163, 10.006, 15.71], [8.754, 2.971, 24.288], [7.032, 6.34, 22.389], [0.332, 4.573, 19.731], [8.142, 0.881, 22.858], [4.718, 1.829, 16.223], [4.426, 4.948, 23.481], [9.724, 4.886, 16.425], [3.501, 5.376, 13.05], [7.983, 0.124, 16.906], [5.862, 7.384, 17.707], [3.582, 3.025, 23.65], [4.062, 0.751, 18.928], [6.452, 10.163, 20.162], [5.259, 6.891, 14.915], [5.655, 6.777, 23.763], [2.836, 1.157, 22.058], [1.79, 6.475, 22.218], [5.835, 3.553, 16.779], [1.661, 9.932, 20.194], [6.114, 4.304, 24.267], [5.559, 4.96, 21.851], [2.109, 8.102, 19.331], [6.595, 2.283, 18.32], [7.612, 6.238, 18.213], [6.944, 2.818, 23.348], [2.705, 0.792, 15.166], [5.414, 1.604, 19.865], [9.957, 2.742, 16.712], [8.025, 9.021, 14.88], [0.649, 2.332, 14.247], [5.258, 0.804, 13.997], [1.778, 1.154, 17.716], [2.332, 5.011, 16.738], [9.725, 2.682, 19.384], [5.484, 5.758, 13.341], [9.775, 0.301, 18.512], [7.413, 2.251, 15.625], [4.379, 9.435, 11.042], [2.828, 6.439, 17.008], [7.943, 10.162, 12.785], [10.103, 8.895, 13.386], [1.729, 3.72, 13.402], [6.712, 0.148, 15.289], [8.608, 8.898, 13.462], [1.182, 4.718, 17.79], [0.722, 1.378, 15.928], [2.818, 8.961, 15.891], [3.539, 0.128, 17.117], [1.443, 4.882, 15.454], [6.667, 6.491, 20.165]]}, "run_times": ["melt and quench of 2 cells with the learned potential PET-MAD, 64 runs (169 atoms): 2,249 to 5,240 s each on 4 vCPUs (AMD EPYC, Intel Xeon).", "r²SCAN relaxation, 126 runs (169 atoms): 118 to 813 s each on 16 vCPUs (AMD EPYC, Intel Xeon).", "HSE06 single point, 3 runs (169 atoms): 500 to 731 s each on 16 vCPUs (AMD EPYC)."]}